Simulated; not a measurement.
{"formula": "CaLaAgTe2Se", "space_group": "Cmcm", "property": "lattice thermal conductivity", "of": {"temperature_K": 300}, "method": {"name": "the phonons' Boltzmann equation with three-phonon, four-phonon and isotope scattering, and wave-like tunnelling between branches, on forces from r²SCAN+rVV10", "program": "The DFT code, phono3py 4.13 and FourPhonon 1.3, with our own scripts for the force constants", "known_error": "In our test of r²SCAN near 300 K on 7 crystals with such strongly damped phonons, it was typically a factor of 1.4 from the measured value, and mostly too low."}, "notes": ["The crystal is taken as perfectly ordered, and any mixing of its elements on one kind of site, as in a solid solution, would usually lower the conductivity, and greatly if their masses differ widely.", "The conductivity is a mean over directions, for the perfect lattice as it is at 0 K, whether or not that survives to this temperature.", "The force constants were fitted to the forces in 118 randomly displaced supercells, with Born charges found by perturbation theory with r²SCAN.", "The strongest bonds set the cubic forces' share, which says little of a loosely held atom.", "The carriers' medians are weighted by the heat that each mode carries, and that of the free path needn't be the product of the other two. These medians follow whichever modes still carry the heat, so more scattering can raise them.", "Branches are counted from the lowest at each wavevector.", "The phonons' mesh has 750 wavevectors, and a listed mode's share of the heat is that of all its equivalent wavevectors together. The modes nearest Γ also stand for the longer waves that the mesh misses, so their shares, and those of the lowest frequencies, depend on the mesh.", "Tunnelling between branches is in the conductivity, and is left out of the shares of the heat and of the medians.", "Wavevectors q are in the reciprocal axes of the conventional cell. After ≡ comes the shortest equivalent one.", "The values leave out spin–orbit coupling.", "The remaining notes are on the crystal's structure and ground state.", "r²SCAN+rVV10 puts Cu's and Ag's filled d levels too high, so such a compound's gap is typically 0.6 to 1.1 eV too narrow, and can close.", "With spin–orbit coupling a gap in r²SCAN+rVV10 is usually too narrow, so it needn't be nearer the real one than the gap without."], "caution": "Some of these results are doubtful; see the notes after them.", "structure": {"cell": {"a": 4.375, "b": 14.317, "c": 11.137}, "sites": [["Ag", "4c", 0, 0.4805, 0.25], ["Ca", "4c", 0, 0.7383, 0.25], ["La", "4a", 0, 0, 0], ["Te", "8f", 0, 0.3463, 0.0699], ["Se", "4c", 0, 0.0917, 0.25]], "relaxed_in": "r²SCAN+rVV10", "starting_structure": "a calculated one from the Open Quantum Materials Database"}, "values": {"conductivity_W_per_m_K": 0.89, "conductivity_by_axis_W_per_m_K": {"a": 1.3, "b": 0.7, "c": 0.72}, "isotopically_pure_conductivity_W_per_m_K": 0.89, "conductivity_in_100_nm_grains_W_per_m_K": 0.74, "conductivity_by_axis_within_one_100_nm_grain_W_per_m_K": {"a": 1.0, "b": 0.53, "c": 0.65}, "frequency_below_which_heat_is_carried_in_100_nm_grains_cm-1": {"50%": 41, "90%": 121}, "percent_of_heat_by_the_lowest_three_branches_in_100_nm_grains": 53, "lattice_thermal_diffusivity_mm2_per_s": 0.64, "isochoric_heat_capacity_MJ_per_m3_K": 1.39, "heat_carriers": {"median_free_path_nm": 9.0, "median_speed_km_per_s": 1.6, "median_lifetime_ps": 5.3, "percent_of_heat_capacity_that_carries_half_the_heat": 1.4}, "frequency_below_which_heat_is_carried_cm-1": {"50%": 34, "90%": 108}, "percent_of_heat_by_frequency_cm-1": {"0 to 20": 30, "20 to 40": 28, "40 to 60": 19, "60 to 80": 6, "80 to 100": 6, "100 to 120": 4, "120 to 140": 3, "140 to 160": 2, "over 160": 3}, "percent_of_heat_by_branch": {"1": 16, "2": 28, "3": 18, "4": 6, "5": 5, "6": 2, "7 to 36": 26}, "modes_that_carry_the_most_heat": [{"branch": 2, "at": "q = (1/15, 1/5, 0)", "equivalent_wavevectors": 4, "frequency_cm-1": 13, "speed_km_per_s": 1.9, "lifetime_ps": 150, "percent_of_heat": 7.3}, {"branch": 3, "at": "q = (0, 1/5, 0)", "equivalent_wavevectors": 2, "frequency_cm-1": 17, "speed_km_per_s": 3.5, "lifetime_ps": 48, "percent_of_heat": 4.3}, {"branch": 3, "at": "q = (1/15, 0, 0)", "equivalent_wavevectors": 2, "frequency_cm-1": 18, "speed_km_per_s": 3.6, "lifetime_ps": 25, "percent_of_heat": 2.7}, {"branch": 1, "at": "q = (1/15, 1/5, 1/5)", "equivalent_wavevectors": 8, "frequency_cm-1": 16, "speed_km_per_s": 1.7, "lifetime_ps": 20, "percent_of_heat": 1.5}, {"branch": 2, "at": "q = (0, 0, 1/5)", "equivalent_wavevectors": 2, "frequency_cm-1": 11, "speed_km_per_s": 1.9, "lifetime_ps": 40, "percent_of_heat": 1.4}, {"branch": 3, "at": "q = (1/15, 1/5, 0)", "equivalent_wavevectors": 4, "frequency_cm-1": 25, "speed_km_per_s": 3.5, "lifetime_ps": 7.7, "percent_of_heat": 1.3}, {"branch": 1, "at": "q = (1/15, 0, 0)", "equivalent_wavevectors": 2, "frequency_cm-1": 10, "speed_km_per_s": 1.9, "lifetime_ps": 44, "percent_of_heat": 1.3}, {"branch": 2, "at": "q = (1/15, 1/5, 1/5)", "equivalent_wavevectors": 8, "frequency_cm-1": 17, "speed_km_per_s": 1.6, "lifetime_ps": 17, "percent_of_heat": 1.3}], "heat_capacity_weighted_anharmonic_linewidth_percent_of_frequency": 4.0, "cubic_forces_at_classical_thermal_displacements_percent_of_harmonic": 22, "four_phonon_percent_of_heat_carrying_phonons_scattering": 15, "tunnelling_percent_of_conductivity": 17}, "ground_state": {"method": "r²SCAN+rVV10", "program": "dft", "energy_above_hull_meV_per_atom": 99, "magnetic_order": "none"}, "notes_on_the_results": {"notes": ["The conductivity would be 30% higher without four-phonon scattering, and 7% lower in the relaxation-time approximation. The rise without four-phonon scattering is more than those collisions' share suggests, partly since it rests on modes with little other scattering, which are sampled coarsely.", "Our own correction for the longest sound waves, which phono3py's mesh samples poorly, gives 9% of the conductivity.", "The grains' walls are taken to scatter every phonon. The conductivity in grains includes 0.15 W/(m K) of tunnelling, which was calculated again with the walls' scattering added to the modes' widths. The values by axis within one grain include tunnelling.", "Tunnelling isn't calculated again for the mean values without four-phonon scattering and with one isotope of each element, but is held at 0.15 W/(m K).", "By the fitted force constants, the lowest optical mode at Γ is 41 cm⁻¹, with 45% of its kinetic energy on Te, 34% on La and 14% on Ca; and the lowest mode of the waves that double the cell, at the zone-boundary point q = (1, 0, 0) ≡ (0, 1, 0), is 2 cm⁻¹, moving the atoms mostly along c, with 53% of its kinetic energy on Te, 23% on La and 15% on Ca. Under 40 cm⁻¹ the fit can be off by tens of cm⁻¹, and can hide a weak instability. A mode can be low because its atoms are heavy, so these shares needn't show which atom is held most loosely.", "At 300 K its phonons are strongly damped. Heat then also shifts their frequencies, which is left out, and can change the value by a third or more.", "In its harmonic spectrum, by frozen waves, a mode at Γ or on the zone's boundary is too soft, beside the calculation's noise, to be sure of its frequency or that it's real."]}, "run_times": {"this_property": ["Drawing of randomly displaced supercells: 1 s on 4 vCPUs (AMD EPYC).", "r²SCAN+rVV10 single point, 122 runs: from 7 s (36 atoms, 2×2×2 k-mesh) to 79 s (60 atoms, 2×2×2 k-mesh) on 16 vCPUs, summing to 52 min.", "r²SCAN DFPT permittivity and Born charges with their ground state (12 atoms, 80 k-points, further k-points of its own for the field's response): 37 s on 16 vCPUs (AMD EPYC).", "phono3py and FourPhonon, phonon Boltzmann transport with three-phonon scattering and randomly sampled four-phonon processes, after a fit of force constants to given forces (12 atoms, 750 three-phonon q-points): 2.5 min on 16 vCPUs (AMD EPYC).", "Together these used 15 vCPU-hours."]}}